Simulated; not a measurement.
{"kind": "a ferroelectric domain wall in a random alloy", "material": "Al₀.₆₆₇Y₀.₃₃₃N", "phase": "wurtzite (P6₃mc), whose non-polar parent has flat hexagonal layers. That phase is assumed, and needn't be the stable one, nor switch in practice", "condition": "on its own relaxed lattice", "wall": "180° wall on (10-10), the zigzag inversion boundary IDB*", "method": "Plane-wave PAW DFT at 0 K, with no applied field and no zero-point energy, in the DFT code, whose builds are named with the runs below. The main method is r²SCAN+rVV10, on whose forces the structures were relaxed. The periodic cell has 216 sites and two walls, and is 26 Å long. It holds one random arrangement (number 1), with the guests spread evenly over the planes, and its lattice is the single domain's, relaxed in the host's shape. The wall's energy is the mean of four walls, from two cells in which the domains have changed places, so that the alloy's local preference for either domain cancels. One wall was then put at four places, 2.9 Å apart, which climbing elastic bands join, with the wall held flat, so that all the rows of atoms in one plane reverse together. A wall that moves row by row meets lower barriers. The learned potential PET-MAD proposed starts and steps. It relaxed 6 shaken copies of each single domain, 11 of each place of the wall and several starting paths for each band, and DFT tried the lowest. A copy of a single domain in which a row had reversed wasn't counted, though in a rich alloy one can be lower. The values in r²SCAN, PBEsol, LDA and HSE06 are single points on the main method's structures, stretched as each one's lattice of the pure host is, which tend to agree better than separate relaxations would. In a rich alloy the pure host's stretch leaves the other methods under stress. The DFT code's energies are on a shifted 2×2×1 k-mesh, at a cutoff of 540 eV (510 in HSE06). Its search for lower electronic states was on for each of those points, which were closed shells, without spin.", "numerical_checks": "One arrangement in a small cell is only a sample. Along one series of AlScN the wall's energy strayed from a smooth trend by up to about 20%. Barriers hold only for the cell that is named, since in AlN eight lone defects' effects on one changed by 100% of their mean size, on average, in a cell of twice the area.", "series": ["The 180° wall on (10-10), the zigzag inversion boundary IDB*, in AlN alloyed with Y, in arrangement 1, changing the share of its Al that is replaced", "The 180° wall on (10-10), the zigzag inversion boundary IDB*, in AlN with about 33% of its Al replaced, in arrangement 1, changing the guests"], "lab_check": "No measured barrier or binding energy was found, nor any directly measured wall energy, so those are unchecked. The main method met five of six marks on walls' structure and gap, which were set beforehand. At GaN's (10-10) wall one domain's Ga layers lie 7.5 pm along c from the other's N layers, against a measured 8 ± 1 (7% less), and the wall expands by 4.7 pm, against 0 ± 4, which is the miss (1.7% of the planes' spacing; Labat et al., doi:10.1021/acsnano.5b03857). That plane is lower than (11-20), as is seen. The gap there is unchanged within 0.4%, where luminescence suggests a fall of 0.55% (arXiv:1607.04036). That met its mark only barely, so small changes of a gap shouldn't be trusted. In GaN with 31% Sc, the steps between facing columns are 2% larger for the metals, and 15% smaller for N, than those imaged in a film that its authors modelled at that share (arXiv:2312.08645).", "wall_energy_mJ_per_m2": {"r²SCAN+rVV10": 131, "r²SCAN": 124, "PBEsol": 119, "LDA": 127, "HSE06": 119}, "mean_barrier_of_the_three_steps_in_both_directions_mJ_per_m2": {"r²SCAN+rVV10": 358, "r²SCAN": 357, "PBEsol": 322, "LDA": 338, "HSE06": 350}, "agreement": "The methods agree on the sign of the wall's energy, and span 9% of the largest value. The methods agree on the sign of the mean barrier to one step of the wall, and span 10% of the largest value.", "frame": "The wall lies in the xy plane, with the domain A above it and B below, and a step moves it upwards, so that B grows. From the non-polar parent, A's cations are shifted against its anions towards +x, and B's towards −x, and at a 90° wall both towards +z as well. A row is a line of atoms along x.", "steps": [{"band": 1, "cations_in_the_rows_that_reverse": {"Al": 8, "Y": 4}, "barrier_upwards_and_downwards_eV": {"r²SCAN+rVV10": [1.847, 2.985], "r²SCAN": [1.85, 2.966], "PBEsol": [1.749, 2.774], "LDA": [1.766, 2.846], "HSE06": [1.829, 2.932]}}, {"band": 2, "cations_in_the_rows_that_reverse": {"Al": 8, "Y": 4}, "barrier_upwards_and_downwards_eV": {"r²SCAN+rVV10": [2.805, 2.452], "r²SCAN": [2.828, 2.479], "PBEsol": [2.559, 2.204], "LDA": [2.63, 2.268], "HSE06": [2.811, 2.447]}}, {"band": 3, "cations_in_the_rows_that_reverse": {"Al": 8, "Y": 4}, "barrier_upwards_and_downwards_eV": {"r²SCAN+rVV10": [2.319, 1.463], "r²SCAN": [2.283, 1.446], "PBEsol": [1.987, 1.268], "LDA": [2.114, 1.344], "HSE06": [2.162, 1.364]}}], "in_r²SCAN+rVV10": {"lattice_Å": {"a": 3.351, "c": 5.145}, "shift_between_the_domains_as_a_share_of_the_pure_host's": 0.923, "wall's_area_in_the_cell_Å2": 103.4, "pure_host's_wall_energy_mJ_per_m2": 257, "bonds_and_charges": {"about": "An ion's neighbours are the counter-ions within 1.27 times the mean of its three shortest bonds.", "in_a_single_domain": {"Al": {"ions_by_number_of_neighbours": {"4": 72}, "shortest_mean_longest_bond_Å": [1.817, 1.931, 2.231], "least_and_most_Bader_charge": [2.46, 2.5]}, "N": {"least_and_most_Bader_charge": [-2.5, -1.86]}, "Y": {"ions_by_number_of_neighbours": {"4": 23, "5": 13}, "shortest_mean_longest_bond_Å": [2.129, 2.27, 2.827], "least_and_most_Bader_charge": [1.94, 2.03]}}, "within_2.9_Å_of_the_walls": {"Al": {"ions_by_number_of_neighbours": {"4": 32}, "shortest_mean_longest_bond_Å": [1.821, 1.923, 2.229], "least_and_most_Bader_charge": [2.46, 2.5]}, "N": {"least_and_most_Bader_charge": [-2.5, -1.87]}, "Y": {"ions_by_number_of_neighbours": {"4": 11, "5": 5}, "shortest_mean_longest_bond_Å": [2.128, 2.246, 2.617], "least_and_most_Bader_charge": [1.93, 2.03]}}}}, "gap_on_the_k-mesh,_which_misses_Γ,_in_a_single_domain_and_with_the_walls_eV": {"r²SCAN+rVV10": [3.32, 3.28], "HSE06": [4.12, 4.08]}, "structure_in_r²SCAN+rVV10": {"about": "The atoms within 2.9 Å of the plane where the domains were joined, in Å.", "cell": [[10.29, 0.0, 0.0], [0.0, 10.053, 0.0], [-0.177, 1.554, 26.034]], "atoms": ["Al -0.419 6.488 -1.938", "N 3.013 6.834 -1.943", "Al -0.351 -0.090 -2.020", "N 2.647 -0.392 -2.082", "Al -0.388 3.515 -1.977", "N 3.168 3.498 -2.259", "Al 4.911 6.590 -1.871", "N 7.997 6.362 -2.019", "Y 4.900 -0.090 -1.840", "N 8.021 0.161 -1.796", "Al 4.982 3.405 -2.022", "N 7.979 3.388 -1.998", "Al 2.098 8.214 -1.089", "N 0.022 8.269 -0.994", "Y 2.270 1.668 -1.481", "N 0.067 1.707 -1.543", "Y 2.471 5.025 -0.917", "N 0.145 4.988 -0.853", "Y 7.757 8.276 -0.848", "N 5.506 8.088 -0.862", "Al 7.482 1.800 -1.063", "N 5.558 1.888 -0.978", "Al 7.328 4.890 -1.063", "N 5.346 4.972 -0.997", "Al 0.297 8.235 1.026", "N 2.191 8.086 0.776", "Y -0.084 1.645 0.762", "N 2.113 1.634 0.667", "Al 0.360 5.077 1.106", "N 2.246 5.099 1.258", "Al 5.518 8.345 1.036", "N 7.364 8.551 1.335", "Al 5.663 1.730 0.902", "N 7.707 1.721 0.938", "Al 5.483 4.887 0.903", "N 7.387 4.714 0.807", "Y 2.784 9.977 1.763", "N -0.344 9.809 2.053", "Y 2.761 3.182 2.041", "N -0.235 3.520 2.023", "Al 2.929 6.688 1.855", "N -0.211 6.688 1.951", "Al 7.983 10.155 1.986", "N 5.029 10.151 1.744", "Al 8.134 3.382 1.896", "N 5.016 3.260 1.754", "Y 7.894 6.525 1.935", "N 4.946 6.622 1.819"]}, "run_times": ["r²SCAN+rVV10 relaxation of the unit cell, with starts or steps proposed by the learned potential PET-MAD, and its Berry phases (4 atoms): 26 s on 8 vCPUs (AMD EPYC).", "r²SCAN+rVV10 relaxations and elastic bands of a clean wall in the DFT code, with starts or steps proposed by the learned potential PET-MAD (36 atoms): 259 s on 8 vCPUs (AMD EPYC).", "r²SCAN+rVV10 single points, with a search for lower electronic states, 2 runs (36 to 216 atoms): 39 to 2,048 s each on 8 vCPUs (AMD EPYC).", "r²SCAN+rVV10 relaxations of the alloy's two single domains, in the DFT code, with starts or steps proposed by the learned potential PET-MAD (216 atoms): 505 s on 8 vCPUs (AMD EPYC).", "r²SCAN+rVV10 relaxations of the alloy with the wall at one place, in the DFT code, with starts or steps proposed by the learned potential PET-MAD, 5 runs (216 atoms): 229 to 283 s each on 8 vCPUs (AMD EPYC).", "r²SCAN+rVV10 elastic bands of one step of the wall, in the DFT code, with starts or steps proposed by the learned potential PET-MAD, 3 runs (216 atoms): 1,812 to 2,907 s each on 8 vCPUs (AMD EPYC).", "r²SCAN relaxation of the unit cell, with starts or steps proposed by the learned potential PET-MAD, and its Berry phases (4 atoms): 22 s on 8 vCPUs (AMD EPYC).", "r²SCAN single points, with a search for lower electronic states (216 atoms): 1,888 s on 8 vCPUs (AMD EPYC).", "PBEsol relaxation of the unit cell, with starts or steps proposed by the learned potential PET-MAD, and its Berry phases (4 atoms): 20 s on 8 vCPUs (AMD EPYC).", "PBEsol single points, with a search for lower electronic states (216 atoms): 489 s on 8 vCPUs (AMD EPYC).", "LDA relaxation of the unit cell, with starts or steps proposed by the learned potential PET-MAD, and its Berry phases (4 atoms): 17 s on 8 vCPUs (AMD EPYC).", "LDA single points, with a search for lower electronic states (216 atoms): 541 s on 8 vCPUs (AMD EPYC).", "HSE06 relaxation of the unit cell, with starts or steps proposed by the learned potential PET-MAD (4 atoms): 19 s on 8 vCPUs (AMD EPYC).", "HSE06 single points, with a search for lower electronic states (216 atoms): 153 s on one H200."]}